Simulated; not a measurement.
{"formula": "Mg2TaN3", "space_group": "C2/m", "property": "quasiparticle band gap", "method": {"name": "G₀W₀ from r²SCAN, without phonons or spin–orbit coupling, but for the values that name the coupling", "program": "dft", "known_error": "In our tests on nine chalcogenides, nitrides and silicides of early transition metals, G₀W₀ from r²SCAN missed the measured gap by 0.15 eV on average, and was usually too wide."}, "notes": ["For the gap with spin–orbit coupling, each band edge is moved as the coupling moves it in r²SCAN.", "The DFT code gives the quasiparticle levels, and our own scripts extrapolate them in plane waves and k-points and interpolate them onto a denser mesh of k-points.", "Coordinates of k are in the reciprocal axes of the conventional cell."], "values": {"band_gap_eV": 2.32, "gap_type": "indirect", "valence_top_at": "Γ", "conduction_bottom_at": "zone-boundary point k = (0, 1, 0)", "least_direct_gap_eV": 2.69, "least_direct_gap_at": "zone-boundary point k = (0, 1, 0)", "numerical_error_eV": 0.07, "quasiparticle_weight_at_valence_top": 0.77, "quasiparticle_weight_at_conduction_bottom": 0.8, "gap_between_the_same_states_in_r²SCAN_eV": 1.54, "gap_between_the_same_states_with_bare_exchange_eV": 8.8, "band_gap_with_spin_orbit_eV": 2.29, "least_direct_gap_with_spin_orbit_eV": 2.69}, "structure": {"cell": {"a": 5.35, "b": 9.251, "c": 5.351, "beta": 109.64}, "sites": [["Mg", "2a", 0, 0, 0], ["Mg", "2d", 0, 0.5, 0.5], ["Mg", "4g", 0, 0.3372, 0], ["Ta", "4h", 0, 0.168, 0.5], ["N", "4i", 0.2308, 0, 0.7377], ["N", "8j", 0.2479, 0.1743, 0.2672]], "relaxed_in": "r²SCAN", "starting_structure": "a guess, made by putting other elements into another crystal's structure, and relaxing or resizing it with learned potentials"}, "ground_state": {"method": "r²SCAN", "program": "dft", "energy_above_hull_meV_per_atom": 0, "band_gap_eV": 1.54, "band_gap_with_spin_orbit_eV": 1.51, "magnetic_order": "none"}, "notes_on_the_results": {"notes": ["On 48 k-points, with the screening and the empty bands cut off at 100 eV, G₀W₀'s gap is an unconverged 1.97 eV. Extrapolating the mesh, from 24 and 48 points, changes that by +0.01 eV. Extrapolating the basis, by runs with harder PAW files and cutoffs of up to 260 eV on a coarser mesh, and by a remainder that is fitted to higher cutoffs in small cells, changes it by +0.35 eV. The numerical error is about ±0.07 eV, mostly from the basis."]}, "run_times": {"this_property": ["G₀W₀@r²SCAN quasiparticle energies with their ground state, 5 runs (12 atoms): from 10 s (2×2×2 k-mesh, 331 bands, 100 eV screening cutoff) to 33 s (48 k-points, 331 bands, 100 eV screening cutoff) on 4 vCPUs (AMD EPYC), summing to 1.8 min.", "G₀W₀@r²SCAN quasiparticle energies with their ground state (12 atoms, 2×2×2 k-mesh, 1,249 bands, 260 eV screening cutoff): 24 s on 16 vCPUs (AMD EPYC).", "r²SCAN single point with band energies (12 atoms, 84 k-points, bands at 18 k-points): 12 s on 4 vCPUs (AMD EPYC).", "r²SCAN+SOC single point with band energies (12 atoms, 84 k-points, with a search for the band edges over many further k-points): 13 s on 16 vCPUs (AMD EPYC).", "Together these used 18 vCPU-minutes."]}}